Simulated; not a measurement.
{"step": "AlH(CH3)2* → Al(CH3)2* + H*", "covered_by": "Cl*, 6 in the cell, or 6.6 a nm²", "face": "CoAl(110)", "about": "Part of a network of reactions for the thermal atomic layer deposition of CoAl on itself. The slab was cut from the crystal at rev-vdW-DF2's lattice (a = 2.839 Å), and is 6.2 Å thick, with its lowest 50% of atoms held and Al and Co outermost. It's the face that NiAl and RhAl have lowest in rev-vdW-DF2, and its surface energy is 5% above that of CoAl's own lowest, (210), at the middle of the film's range of chemical potentials. In rev-vdW-DF2's tests of this slab with Cl, CO and an adatom, a finer k-mesh than the energies' moved an energy of adsorption by up to 0.02 eV (0.8%), a wider cell (where the site was the same) by 0.006 eV (0.3%), and more held layers by 0.04 eV (1.9%), where the percentages are of those energies' mean size. The clean slab has no moment in rev-vdW-DF2, but r²SCAN+rVV10 has a magnetic state that is 41 meV an atom lower, which isn't used.", "method": "Plane-wave PAW DFT in our DFT code. rev-vdW-DF2 made the structures and vibrations, from starts that learned potentials proposed, and r²SCAN+rVV10, optB88-vdW and RPBE are single points on those structures. optB88-vdW is close kin to rev-vdW-DF2, so their agreement shows little. RPBE has no dispersion, so it binds large fragments too weakly, to the slab and to each other. A star marks what is adsorbed. Energies are electronic, with no zero-point energy unless they say so. PET-MAD ran with D3 dispersion. The slab is Al32Co32, with its lowest 32 atoms held, in a cell of 0.91 nm² by 25 Å, with a dipole correction. Its k-mesh is 2×2 shifted for structures and 3×3 shifted for energies, which are extrapolated from a Gaussian smearing of 0.2 eV. Each energy had a search for lower electronic states. rev-vdW-DF2's also tested for a magnet, and the other methods have spin only where it found one. In a bond or a structure the slab's atoms are marked (s) and the layer's (l), and z is from the slab's highest atom under the layer alone. Atoms count as bonded within 1.22 times the sum of their covalent radii plus 0.1 Å, and hollows of different stacking aren't told apart. Wavenumbers are with the slab held still, so by the reduced mass the stretch of a bond to one of its atoms is too low, by up to about half where that atom is much the lighter. The layer is held still too, so the stretch of a heavy atom's bond to one of its light atoms can be several times too low. The layer's copies are spectators, and whatever the equation names is added to them. Every structure has that same count, which stay whole on the slab but are arranged anew, and its energy is taken against the layer alone, as its own search arranged it, which needn't be the lowest way. What is added can squeeze the spectators into the rest of a small cell, which can cost more than on a wide face at this coverage. Only a metal atom that is added, bare or in a complex, may bond to spectators, and not if one of its ligands is their like. Any other bond to one counts as another species, and so as another step. Whether such a layer would form, or last at a process's temperature, isn't tested here. Each reactant and product is at its lowest found, in a cell of its own with the whole layer. But AlH(CH3)2* was sought by landing the free molecule, so a lower form may lie behind a barrier. A path may pass through such a form, and the values still count from the given one.", "the_layer_alone_in_rev-vdW-DF2": {"copies_by_their_bonds": {"Cl to 2 Al and 1 Co": 2, "Cl to 1 Al and 2 Co": 2, "Cl to 1 Al and 1 Co": 2}}, "search": "The learned potential PET-MAD began 18 scans and 40 guesses with the bonds half made, tried tops in 80 further arrangements of the spectators, and refined the lowest. DFT tried 4 of its lowest paths, and a lower one may exist. Moves between sites, of the spectators too, are taken to be faster than the step.", "known_errors": ["Against 15 barriers of small molecules on Ru, Rh, Ir and NiAl, derived from measurements (three are those of functionals that match molecular beams, one of them RPBE), the mean absolute error was 0.41 eV (46% of the mean size) in rev-vdW-DF2, 0.50 (55%) in r²SCAN+rVV10, 0.35 (39%) in optB88-vdW and 0.16 (18%) in RPBE. On average rev-vdW-DF2 put the 7 from the gas 0.56 eV (77%) too low, the 5 splittings on the surface 0.29 eV (31%) too low and the 3 recombinations 0.28 eV (22%) too high. In rev-vdW-DF2, 29 differences between them of over 0.2 eV (0.87 on average) were 58% off, and 86% had the right sign. So rev-vdW-DF2 missed our pass mark (0.2 eV and 25%, with differences under 50% off and 85% right in sign). RPBE met it. Trends between faces are barely tested. No measured case had a halogen, a precursor or a large ligand, or was on Mo or a silicide.", "In all 26 whole reactions that were checked against tabulated enthalpies (of metal halides, carbonyls and RuO₄), all four methods put the way from the gaseous precursor to the film too far uphill, by a mean 1.6 to 1.9 eV a molecule (47% to 57% of the mean size). Their spread doesn't show this error, and how it's shared among the steps is unknown.", "That check is of clean faces. Among spectators only two values were checked, water's binding among O on Ru and CO's barrier to burning among O on Rh (with 0.44 of a layer, against the measured 0.5), and the mean absolute error was 0.18 eV (20% of the mean size) in rev-vdW-DF2, 0.33 (37%) in r²SCAN+rVV10, 0.18 (21%) in optB88-vdW and 0.27 (30%) in RPBE. These are too few for a pass.", "A lower arrangement may exist. A fragment that is no step's reactant has seldom had such a start.", "Of 161 random states and tops on covered faces, a search twice as long from another seed found one lower by over 0.1 eV for 29 (18%), by 1.12 eV at most, and only a higher one for 25. It found one for 1 of the 2 that had none.", "In 14 random cases with no spin in the narrower cells, VASP's r²SCAN+rVV10 gave the saddles' heights over their two ends within 0.008 eV of this program's on average (1.0% of their mean size), and 0.04 eV at worst."], "outcome": "The top is a saddle that was converged on DFT's forces, with a negative curvature along its mode. DFT relaxations from its two sides gave the structures before and after it. Those could stop at 0.05 eV/Å, so either may be a shelf and no true minimum.", "top_above_the_reactants_eV": {"covered": {"rev-vdW-DF2": 0.19, "r²SCAN+rVV10": 0.22, "optB88-vdW": 0.24, "RPBE": 0.24, "range": "0.05 eV, 22% of their mean size (0.05 eV without RPBE)"}, "clean": {"rev-vdW-DF2": 0.03, "r²SCAN+rVV10": 0.04, "optB88-vdW": 0.04, "RPBE": 0.02}}, "top_above_the_free_molecule_eV": {"covered": {"rev-vdW-DF2": -1.79, "r²SCAN+rVV10": -2.04, "optB88-vdW": -1.75, "RPBE": -0.66, "range": "1.38 eV, 88% of their mean size (0.29 eV without RPBE)", "signs": "agree"}, "clean": {"rev-vdW-DF2": -2.53, "r²SCAN+rVV10": -2.82, "optB88-vdW": -2.44, "RPBE": -1.8}}, "top_above_the_products_eV": {"covered": {"rev-vdW-DF2": 0.46, "r²SCAN+rVV10": 0.56, "optB88-vdW": 0.55, "RPBE": 0.89, "range": "0.43 eV, 70% of their mean size (0.10 eV without RPBE)"}, "clean": {"rev-vdW-DF2": 0.06, "r²SCAN+rVV10": 0.03, "optB88-vdW": 0.06, "RPBE": 0.06}}, "reaction_energy_eV": {"covered": {"rev-vdW-DF2": -0.27, "r²SCAN+rVV10": -0.34, "optB88-vdW": -0.31, "RPBE": -0.65, "range": "0.38 eV, 97% of their mean size (0.07 eV without RPBE)", "signs": "agree"}, "clean": {"rev-vdW-DF2": -0.03, "r²SCAN+rVV10": 0.01, "optB88-vdW": -0.01, "RPBE": -0.04}}, "rise_of_the_top_from_the_clean_face_eV": {"rev-vdW-DF2": 0.74, "r²SCAN+rVV10": 0.78, "optB88-vdW": 0.69, "RPBE": 1.13, "range": "0.44 eV, 53% of their mean size (0.09 eV without RPBE)", "signs": "agree"}, "entrance": "PET-MAD pressed the molecule through the layer onto the slab and lifted it off in several ways, and DFT relaxed only the highest point of the lowest one or two, with the height of its centre held and springs that keep its bonds from stretching far, which can raise it. A point whose layer then moved by over 0.8 Å is passed over, so the easiest way in may be lower. It lay 4.5 Å from the slab, and at -0.24 eV against the free molecule in rev-vdW-DF2. So no clear barrier over the gas was seen, but the potential may hide one further in.", "rates": {"about": "By transition-state theory, at kT/h over the highest in free energy of the top and the two sides, with no tunnelling, diffusion or count of equivalent paths. Where two fragments meet, a constant is per site, and is to be multiplied by both coverages. The adsorbate's atoms vibrate harmonically on a rigid slab, with imaginary modes and those under 50 cm⁻¹ raised to that, which understates the entropy of what is loosely bound. They leave out the layer's own vibrations and the entropy of its arrangements.", "°C": [200, 300, 400], "forward": {"rev-vdW-DF2_zero_point_change_to_the_top_eV": -0.04, "rev-vdW-DF2_prefactor_over_the_top_at_300_°C_per_s": "5.8e+12", "log10_rate_constant_per_s": {"rev-vdW-DF2": [11.1, 11.5, 11.7], "r²SCAN+rVV10": [10.8, 11.2, 11.5], "optB88-vdW": [10.6, 11.0, 11.3], "RPBE": [10.7, 11.1, 11.3], "range": [0.5, 0.5, 0.4], "range_without_RPBE": [0.5, 0.5, 0.4]}}, "backward": {"rev-vdW-DF2_zero_point_change_to_the_top_eV": -0.05, "rev-vdW-DF2_prefactor_over_the_top_at_300_°C_per_s": "3.0e+12", "log10_rate_constant_per_s": {"rev-vdW-DF2": [8.0, 8.9, 9.5], "r²SCAN+rVV10": [7.0, 8.0, 8.7], "optB88-vdW": [7.2, 8.1, 8.8], "RPBE": [3.5, 5.1, 6.3], "range": [4.5, 3.8, 3.2], "range_without_RPBE": [1.0, 0.9, 0.8]}}, "from_the_gas": {"about": "Of an ideal gas that is trapped at every collision, and then either leaves or takes this step, on 15 sites a nm². It assumes a free way to where the path begins, which may be a ready hole in the layer, so the real chance may be orders of magnitude lower.", "collisions_per_site_and_s_at_10_Pa": [11000.0, 9600.0, 8900.0], "log10_chance_per_collision_if_the_way_in_is_free": {"rev-vdW-DF2": [0.0, 0.0, 0.0], "r²SCAN+rVV10": [0.0, 0.0, 0.0], "optB88-vdW": [0.0, 0.0, 0.0], "RPBE": [0.0, -0.3, -0.8], "range": [0.0, 0.3, 0.8], "range_without_RPBE": [0.0, 0.0, 0.0]}}}, "in_rev-vdW-DF2": {"apart": {"AlH(CH3)2*": "Al to 1 Al and 1 Co; H to 1 Co; Al to a spectator's Cl", "Al(CH3)2*": "it lies clear of the slab; Al to a spectator's Cl (×2)", "H*": "H to 1 Al and 2 Co"}, "along_the_path": {"before": {"eV_against_the_top_on_the_structures_mesh": -0.07, "parting_Al1–H10_Å": 1.86, "bonded": "Al to 1 Al and 1 Co; H to 1 Co; Al to a spectator's Cl"}, "top": {"eV_against_the_top_on_the_structures_mesh": 0.0, "parting_Al1–H10_Å": 2.29, "bonded": "Al to 1 Al and 1 Co; H to 1 Al and 1 Co; Al to a spectator's Cl"}, "after": {"eV_against_the_top_on_the_structures_mesh": -0.01, "parting_Al1–H10_Å": 2.52, "bonded": "Al to 1 Al and 1 Co; H to 1 Al and 2 Co; Al to a spectator's Cl"}}, "at_the_top": {"bonds_to_the_slab_Å": {"Al1–Co(s)": [2.53], "Al1–Al(s)": [3.0], "H10–Co(s)": [1.55], "H10–Al(s)": [1.93]}, "own_bonds_Å": {"Al1–C2": 1.97, "Al1–C6": 1.99}, "bader_charge_e": 0.33, "bader_charges_e": {"Al1": 2.17, "C2": -0.7, "C6": -0.71}, "work_function_eV": {"the_layer_alone": 5.31, "with_it": 5.32}, "wavenumbers_cm-1": "275i 68 126 131 139 150 165 177 212 230 545 562 612 644 655 693 726 1164 1173 1385 1385 1395 1399 1704 2910 2921 2980 2993 3002 3007", "to_the_nearest_spectators_Å": ["Al1–Cl(l) 2.33", "H8–Cl(l) 2.88", "H9–Cl(l) 2.90"], "structure_Å": "Al1 0.00 0.00 2.25; C2 -0.76 1.38 3.43; H3 -0.05 2.20 3.61; H4 -1.70 1.82 3.07; H5 -0.97 0.90 4.41; C6 1.45 -1.10 3.05; H7 1.03 -1.39 4.04; H8 1.77 -2.04 2.57; H9 2.35 -0.50 3.23; H10 0.54 1.75 0.89; Al(s) 1.11 -1.61 -0.02; Co(s) 0.22 0.68 -0.18; Al(s) -0.63 2.98 -0.03; Cl(l) -1.69 -1.61 2.17; Cl(l) 2.60 -4.69 1.82; Cl(l) 4.75 -0.76 1.61"}}, "notes": ["Al(CH3)2* is bound differently on the clean face (Al to 2 Al and 2 Co), so the two faces' values are of unlike states."], "doubts": ["Some of these results are doubtful; see the notes after them."], "notes_on_the_results": {"doubts": ["In rev-vdW-DF2 1 of 3 starts of AlH(CH3)2* on the clean face didn't stay as they were. The lowest of those became Al(CH3)* + CH3* + H*, 0.41 eV below the given state, which may be short-lived.", "On PET-MAD 37 of 112 starts of AlH(CH3)2* on the clean face broke up, so it may split as it lands. Its state is only the lowest that stayed whole.", "In rev-vdW-DF2 3 of 5 starts of Al(CH3)2* on the clean face didn't stay as they were. The lowest of those became Al(CH3)* + CH3*, 0.47 eV below the given state, which may be short-lived."]}, "run_times": ["a search for a fragment's layers with the learned potential PET-MAD (80 atoms): 1,915 s on 16 vCPUs (AMD EPYC).", "anneals by molecular dynamics, and relaxations with a learned potential, and not DFT (70 atoms): 101 s on one shared H100.", "relaxations with a learned potential, and not DFT (70 atoms): 1 s on one shared H100.", "rev-vdW-DF2 relaxation of a slab in our DFT code, 5 runs (70 atoms): 36 to 124 s each on 16 vCPUs (AMD EPYC, Intel Xeon).", "rev-vdW-DF2 single point on a slab in our DFT code, with a search for lower electronic states, 4 runs (70 to 80 atoms): 26 to 859 s each on 16 vCPUs (AMD EPYC, Intel Xeon).", "a search for a fragment's poses with the learned potential PET-MAD (74 atoms): 850 s on 16 vCPUs (AMD EPYC).", "a search for a step's saddles with the learned potential PET-MAD, 2 runs (74 to 80 atoms): 881 to 932 s each on 16 vCPUs (AMD EPYC).", "a search for a fragment's poses among spectators with the learned potential PET-MAD (80 atoms): 541 s on 16 vCPUs (Intel Xeon).", "rev-vdW-DF2 search for a saddle and its ends in our DFT code, with the learned potential PET-MAD choosing the steps (80 atoms): 1,649 s on 16 vCPUs (Intel Xeon).", "r²SCAN+rVV10 single point on a slab in our DFT code, with a search for lower electronic states, 2 runs (70 to 80 atoms): 130 to 412 s each on 16 vCPUs (AMD EPYC, Intel Xeon).", "optB88-vdW single point on a slab in our DFT code, with a search for lower electronic states, 2 runs (70 to 80 atoms): 34 to 71 s each on 16 vCPUs (AMD EPYC, Intel Xeon).", "RPBE single point on a slab in our DFT code, with a search for lower electronic states, 2 runs (70 to 80 atoms): 24 to 25 s each on 16 vCPUs (AMD EPYC).", "rev-vdW-DF2 force constants of an adsorbate by finite differences in our DFT code, 2 runs (80 atoms): 459 to 499 s each on 16 vCPUs (Intel Xeon)."]}